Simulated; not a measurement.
{"material": "amorphous Si₀.₈Mg₀.₂O₁.₈ on 4H-SiC", "family": "amorphous insulators on GaN and silicon carbide", "design": {"channel": "4H-SiC", "host": "Si", "guest": "Mg", "share": 0.2, "nitrogen": 0}, "what": "one periodic stack of amorphous Si₀.₈Mg₀.₂O₁.₈ and 4H-SiC(0001), with two interfaces", "formula": "Mg8C120H24O84Si152", "method": "Quenched from the melt with the learned potential PET-MAD, and partly relaxed in r²SCAN with the channel's inner planes held. The barriers use this stack's line-up, HSE06 edges for the channel, and dielectric-dependent PBE0 edges for the vibrating glass. The channel is two mirrored halves, whose backs are capped with hydrogen and face each other across a gap.", "check_against_measurements": {"summary": "Barriers for holes were compared with 18 photoemission values from three groups, mostly of simple oxides on GaN. A change of insulator within one group's values was 0.63 eV off, against 1.03 eV for predicting no change, but among the metal oxides alone it was hardly better than predicting no change. Barriers for electrons failed the same check (1.6 eV off, no better than no change), and oxynitrides, the interface's own dipole and the other properties are unchecked.", "properties": {"barrier for holes": {"bar": "missed, with an error in a change of 0.63 eV, where 0.5 was allowed and predicting no change gives 1.03", "least_change_taken_as_resolved": "0.65 eV"}}, "failed": {"barrier for electrons": "an error in a change of 1.63 eV, against a bar of 0.50 and 1.60 for predicting no change"}}, "known_limit": "Against 12 measured cases on GaN and SiC, ten of this method's conduction edges were within about 0.8 eV, as often high as low. MgO's was about 3 eV too low, and that of an oxide of Al and Ti 1.5 eV too high. So a change in the barrier for electrons between insulators was no better than predicting none.", "caveats": ["By our own rule, a cell is partly crystallised if its cations' strongest Bragg peak is over half a perfect crystal's. Glassy ones have 0.15 to 0.4 of it, and some lie between.", "The hybrid's gaps of these glasses can miss those of real films by about 2 eV either way. Silica's is 9.9 eV against a measured 8.9 (Afanas'ev and Stesmans, 2000), and MgO's barriers on GaN are 2.3 eV for holes and 0.1 for electrons, against a measured 1.2 and 2.8 (Supardan and colleagues, 2019)."], "against_photoemission": "This very pair wasn't compared. In the check's SiO₂ on 4H-SiC, the insulator's conduction edge over the channel's valence edge is 0.13 eV above one group's measured value, and the barrier for holes is 0.88 eV above one group's measured value. This design may miss by another amount.", "quench_ps": 13.8, "partly_crystallised": false, "strongest_bragg_peak_of_the_cations": 0.207, "barriers_ev": {"electrons": 2.51, "holes": 3.059}, "r2scan_gap_at_one_k_point_ev": 2.77, "largest_force_left_ev_angstrom": 0.074, "structure_from_learned_potential": {"lattice_angstrom": [[9.228, 5.328, 0.0], [-9.228, 5.328, 0.0], [0.0, 0.0, 46.062]], "sites_fractional": [["Si", 0.0088, 0.5153, 0.5987], ["Si", 0.1752, 0.8358, 0.5944], ["Si", 0.9985, 0.9961, 0.5945], ["Si", 0.1718, 0.3376, 0.5958], ["Si", 0.3345, 0.6653, 0.594], ["Si", 0.334, 0.1711, 0.5945], ["Si", 0.4945, 0.4943, 0.5948], ["Si", 0.6692, 0.8334, 0.5925], ["Si", 0.5065, 0.0035, 0.5952], ["Si", 0.661, 0.3276, 0.5964], ["Si", 0.8322, 0.6645, 0.594], ["Si", 0.84, 0.1744, 0.5949], ["C", 0.1695, 0.6698, 0.5807], ["C", 0.3383, 0.0052, 0.582], ["C", 0.1644, 0.1658, 0.5819], ["C", 0.3339, 0.4987, 0.5799], ["C", 0.503, 0.8359, 0.5813], ["C", 0.5004, 0.3329, 0.5809], ["C", 0.6646, 0.6631, 0.5806], ["C", 0.8361, 0.0035, 0.5812], ["C", 0.671, 0.169, 0.5812], ["C", 0.8331, 0.497, 0.5838], ["C", 0.0032, 0.832, 0.5812], ["C", 0.0067, 0.3437, 0.5835], ["Si", 0.1663, 0.6664, 0.5402], ["Si", 0.3342, 0.001, 0.5404], ["Si", 0.166, 0.1665, 0.5404], ["Si", 0.3331, 0.4994, 0.5399], ["Si", 0.5004, 0.8339, 0.5402], ["Si", 0.5001, 0.3333, 0.5401], ["Si", 0.6656, 0.6653, 0.5399], ["Si", 0.8339, 0.001, 0.54], ["Si", 0.6674, 0.1672, 0.5403], ["Si", 0.8334, 0.4989, 0.5412], ["Si", 0.0008, 0.8331, 0.5402], ["Si", 0.0018, 0.3365, 0.5412], ["C", 0.1667, 0.5, 0.5267], ["C", 0.3333, 0.8333, 0.5267], ["C", 0.1667, 1.0, 0.5267], ["C", 0.3333, 0.3333, 0.5267], ["C", 0.5, 0.6667, 0.5267], ["C", 0.5, 0.1667, 0.5267], ["C", 0.6667, 0.5, 0.5267], ["C", 0.8333, 0.8333, 0.5267], ["C", 0.6667, 1.0, 0.5267], ["C", 0.8333, 0.3333, 0.5267], ["C", 0.0, 0.6667, 0.5267], ["C", 0.0, 0.1667, 0.5267], ["Si", 0.1667, 0.5, 0.4856], ["Si", 0.3333, 0.8333, 0.4856], ["Si", 0.1667, 1.0, 0.4856], ["Si", 0.3333, 0.3333, 0.4856], ["Si", 0.5, 0.6667, 0.4856], ["Si", 0.5, 0.1667, 0.4856], ["Si", 0.6667, 0.5, 0.4856], ["Si", 0.8333, 0.8333, 0.4856], ["Si", 0.6667, 1.0, 0.4856], ["Si", 0.8333, 0.3333, 0.4856], ["Si", 0.0, 0.6667, 0.4856], ["Si", 0.0, 0.1667, 0.4856], ["C", 0.1667, 0.6667, 0.4719], ["C", 0.3333, 0.0, 0.4719], ["C", 0.1667, 0.1667, 0.4719], ["C", 0.3333, 0.5, 0.4719], ["C", 0.5, 0.8333, 0.4719], ["C", 0.5, 0.3333, 0.4719], ["C", 0.6667, 0.6667, 0.4719], ["C", 0.8333, 0.0, 0.4719], ["C", 0.6667, 0.1667, 0.4719], ["C", 0.8333, 0.5, 0.4719], ["C", 0.0, 0.8333, 0.4719], ["C", 0.0, 0.3333, 0.4719], ["Si", 0.1667, 0.6667, 0.4309], ["Si", 0.3333, 0.0, 0.4309], ["Si", 0.1667, 0.1667, 0.4309], ["Si", 0.3333, 0.5, 0.4309], ["Si", 0.5, 0.8333, 0.4309], ["Si", 0.5, 0.3333, 0.4309], ["Si", 0.6667, 0.6667, 0.4309], ["Si", 0.8333, 0.0, 0.4309], ["Si", 0.6667, 0.1667, 0.4309], ["Si", 0.8333, 0.5, 0.4309], ["Si", 0.0, 0.8333, 0.4309], ["Si", 0.0, 0.3333, 0.4309], ["C", 1.0, 0.5, 0.4174], ["C", 0.1667, 0.8333, 0.4174], ["C", 0.0, 0.0, 0.4174], ["C", 0.1667, 0.3333, 0.4174], ["C", 0.3333, 0.6667, 0.4174], ["C", 0.3333, 0.1667, 0.4174], ["C", 0.5, 0.5, 0.4174], ["C", 0.6667, 0.8333, 0.4174], ["C", 0.5, 1.0, 0.4174], ["C", 0.6667, 0.3333, 0.4174], ["C", 0.8333, 0.6667, 0.4174], ["C", 0.8333, 0.1667, 0.4174], ["Si", 1.0, 0.5, 0.3763], ["Si", 0.1667, 0.8333, 0.3763], ["Si", 0.0, 0.0, 0.3763], ["Si", 0.1667, 0.3333, 0.3763], ["Si", 0.3333, 0.6667, 0.3763], ["Si", 0.3333, 0.1667, 0.3763], ["Si", 0.5, 0.5, 0.3763], ["Si", 0.6667, 0.8333, 0.3763], ["Si", 0.5, 1.0, 0.3763], ["Si", 0.6667, 0.3333, 0.3763], ["Si", 0.8333, 0.6667, 0.3763], ["Si", 0.8333, 0.1667, 0.3763], ["C", 0.1667, 0.6667, 0.3626], ["C", 0.3333, 0.0, 0.3626], ["C", 0.1667, 0.1667, 0.3626], ["C", 0.3333, 0.5, 0.3626], ["C", 0.5, 0.8333, 0.3626], ["C", 0.5, 0.3333, 0.3626], ["C", 0.6667, 0.6667, 0.3626], ["C", 0.8333, 0.0, 0.3626], ["C", 0.6667, 0.1667, 0.3626], ["C", 0.8333, 0.5, 0.3626], ["C", 0.0, 0.8333, 0.3626], ["C", 0.0, 0.3333, 0.3626], ["H", 0.1667, 0.6667, 0.3394], ["H", 0.3333, 0.0, 0.3394], ["H", 0.1667, 0.1667, 0.3394], ["H", 0.3333, 0.5, 0.3394], ["H", 0.5, 0.8333, 0.3394], ["H", 0.5, 0.3333, 0.3394], ["H", 0.6667, 0.6667, 0.3394], ["H", 0.8333, 0.0, 0.3394], ["H", 0.6667, 0.1667, 0.3394], ["H", 0.8333, 0.5, 0.3394], ["H", 0.0, 0.8333, 0.3394], ["H", 0.0, 0.3333, 0.3394], ["Si", 0.001, 0.5103, 0.9999], ["Si", 0.1646, 0.8378, 0.0026], ["Si", 0.9943, 0.9982, 0.001], ["Si", 0.1616, 0.3358, 0.9987], ["Si", 0.3272, 0.6694, 0.0004], ["Si", 0.3337, 0.1718, 0.0003], ["Si", 0.4987, 0.5046, 0.0008], ["Si", 0.6665, 0.8418, 0.0017], ["Si", 0.4959, 0.9966, 0.9991], ["Si", 0.6624, 0.3381, 0.999], ["Si", 0.8314, 0.6694, 0.9978], ["Si", 0.8371, 0.1738, 0.0002], ["C", 0.1646, 0.6702, 0.0154], ["C", 0.3345, 0.0053, 0.0134], ["C", 0.1645, 0.1692, 0.0125], ["C", 0.3296, 0.5021, 0.0124], ["C", 0.4953, 0.8332, 0.0143], ["C", 0.4994, 0.3374, 0.0145], ["C", 0.6662, 0.6719, 0.0129], ["C", 0.8336, 0.0066, 0.015], ["C", 0.6643, 0.1688, 0.0113], ["C", 0.8304, 0.5012, 0.0125], ["C", 0.9962, 0.8337, 0.0143], ["C", 0.0006, 0.3415, 0.0135], ["Si", 0.1661, 0.6667, 0.0555], ["Si", 0.3341, 0.0012, 0.0547], ["Si", 0.1663, 0.1673, 0.0543], ["Si", 0.3324, 0.5002, 0.0543], ["Si", 0.4988, 0.8331, 0.055], ["Si", 0.5003, 0.334, 0.055], ["Si", 0.6669, 0.6675, 0.0543], ["Si", 0.8336, 0.0013, 0.0552], ["Si", 0.6661, 0.1671, 0.0539], ["Si", 0.8327, 0.5, 0.0542], ["Si", 0.9987, 0.8328, 0.0549], ["Si", 0.0004, 0.3351, 0.0546], ["C", 0.1667, 0.5, 0.0682], ["C", 0.3333, 0.8333, 0.0682], ["C", 0.1667, 1.0, 0.0682], ["C", 0.3333, 0.3333, 0.0682], ["C", 0.5, 0.6667, 0.0682], ["C", 0.5, 0.1667, 0.0682], ["C", 0.6667, 0.5, 0.0682], ["C", 0.8333, 0.8333, 0.0682], ["C", 0.6667, 1.0, 0.0682], ["C", 0.8333, 0.3333, 0.0682], ["C", 0.0, 0.6667, 0.0682], ["C", 0.0, 0.1667, 0.0682], ["Si", 0.1667, 0.5, 0.1093], ["Si", 0.3333, 0.8333, 0.1093], ["Si", 0.1667, 1.0, 0.1093], ["Si", 0.3333, 0.3333, 0.1093], ["Si", 0.5, 0.6667, 0.1093], ["Si", 0.5, 0.1667, 0.1093], ["Si", 0.6667, 0.5, 0.1093], ["Si", 0.8333, 0.8333, 0.1093], ["Si", 0.6667, 1.0, 0.1093], ["Si", 0.8333, 0.3333, 0.1093], ["Si", 0.0, 0.6667, 0.1093], ["Si", 0.0, 0.1667, 0.1093], ["C", 0.1667, 0.6667, 0.123], ["C", 0.3333, 0.0, 0.123], ["C", 0.1667, 0.1667, 0.123], ["C", 0.3333, 0.5, 0.123], ["C", 0.5, 0.8333, 0.123], ["C", 0.5, 0.3333, 0.123], ["C", 0.6667, 0.6667, 0.123], ["C", 0.8333, 0.0, 0.123], ["C", 0.6667, 0.1667, 0.123], ["C", 0.8333, 0.5, 0.123], ["C", 0.0, 0.8333, 0.123], ["C", 0.0, 0.3333, 0.123], ["Si", 0.1667, 0.6667, 0.164], ["Si", 0.3333, 0.0, 0.164], ["Si", 0.1667, 0.1667, 0.164], ["Si", 0.3333, 0.5, 0.164], ["Si", 0.5, 0.8333, 0.164], ["Si", 0.5, 0.3333, 0.164], ["Si", 0.6667, 0.6667, 0.164], ["Si", 0.8333, 0.0, 0.164], ["Si", 0.6667, 0.1667, 0.164], ["Si", 0.8333, 0.5, 0.164], ["Si", 0.0, 0.8333, 0.164], ["Si", 0.0, 0.3333, 0.164], ["C", 1.0, 0.5, 0.1775], ["C", 0.1667, 0.8333, 0.1775], ["C", 0.0, 0.0, 0.1775], ["C", 0.1667, 0.3333, 0.1775], ["C", 0.3333, 0.6667, 0.1775], ["C", 0.3333, 0.1667, 0.1775], ["C", 0.5, 0.5, 0.1775], ["C", 0.6667, 0.8333, 0.1775], ["C", 0.5, 1.0, 0.1775], ["C", 0.6667, 0.3333, 0.1775], ["C", 0.8333, 0.6667, 0.1775], ["C", 0.8333, 0.1667, 0.1775], ["Si", 1.0, 0.5, 0.2186], ["Si", 0.1667, 0.8333, 0.2186], ["Si", 0.0, 0.0, 0.2186], ["Si", 0.1667, 0.3333, 0.2186], ["Si", 0.3333, 0.6667, 0.2186], ["Si", 0.3333, 0.1667, 0.2186], ["Si", 0.5, 0.5, 0.2186], ["Si", 0.6667, 0.8333, 0.2186], ["Si", 0.5, 1.0, 0.2186], ["Si", 0.6667, 0.3333, 0.2186], ["Si", 0.8333, 0.6667, 0.2186], ["Si", 0.8333, 0.1667, 0.2186], ["C", 0.1667, 0.6667, 0.2323], ["C", 0.3333, 0.0, 0.2323], ["C", 0.1667, 0.1667, 0.2323], ["C", 0.3333, 0.5, 0.2323], ["C", 0.5, 0.8333, 0.2323], ["C", 0.5, 0.3333, 0.2323], ["C", 0.6667, 0.6667, 0.2323], ["C", 0.8333, 0.0, 0.2323], ["C", 0.6667, 0.1667, 0.2323], ["C", 0.8333, 0.5, 0.2323], ["C", 0.0, 0.8333, 0.2323], ["C", 0.0, 0.3333, 0.2323], ["H", 0.1667, 0.6667, 0.2556], ["H", 0.3333, 0.0, 0.2556], ["H", 0.1667, 0.1667, 0.2556], ["H", 0.3333, 0.5, 0.2556], ["H", 0.5, 0.8333, 0.2556], ["H", 0.5, 0.3333, 0.2556], ["H", 0.6667, 0.6667, 0.2556], ["H", 0.8333, 0.0, 0.2556], ["H", 0.6667, 0.1667, 0.2556], ["H", 0.8333, 0.5, 0.2556], ["H", 0.0, 0.8333, 0.2556], ["H", 0.0, 0.3333, 0.2556], ["Si", 0.8281, 0.8184, 0.6426], ["O", 0.8791, 0.6613, 0.7295], ["O", 0.3167, 0.8496, 0.8454], ["O", 0.9905, 0.33, 0.6801], ["Si", 0.3772, 0.7198, 0.6957], ["O", 0.7984, 0.2009, 0.8764], ["O", 0.2611, 0.331, 0.833], ["O", 0.1409, 0.331, 0.963], ["O", 0.5231, 0.7747, 0.9225], ["O", 0.336, 0.4527, 0.885], ["O", 0.5265, 0.0635, 0.8781], ["Mg", 0.2278, 0.0007, 0.6607], ["O", 0.5129, 0.0419, 0.7992], ["O", 0.1779, 0.74, 0.9177], ["Si", 0.0897, 0.8137, 0.9019], ["O", 0.726, 0.4256, 0.8949], ["Mg", 0.0028, 0.5836, 0.745], ["O", 0.1868, 0.3325, 0.6313], ["Si", 0.0316, 0.3396, 0.7149], ["O", 0.4913, 0.9708, 0.9636], ["O", 0.198, 0.8406, 0.6302], ["O", 0.499, 0.79, 0.8215], ["O", 0.9676, 0.5997, 0.7873], ["Mg", 0.6151, 0.2619, 0.8674], ["O", 0.5763, 0.8702, 0.769], ["Si", 0.4853, 0.3425, 0.9509], ["O", 0.2276, 0.6749, 0.6783], ["O", 0.9683, 0.9779, 0.7125], ["O", 0.1298, 0.8704, 0.8114], ["O", 0.6414, 0.3508, 0.962], ["Si", 0.4302, 0.4695, 0.7129], ["O", 0.7042, 0.1957, 0.6737], ["Si", 0.678, 0.181, 0.805], ["O", 0.7924, 0.7917, 0.6765], ["Si", 0.376, 0.2763, 0.8315], ["Si", 0.7242, 0.523, 0.7322], ["O", 0.222, 0.0508, 0.7163], ["O", 0.8791, 0.2256, 0.7311], ["O", 0.1435, 0.7992, 0.7539], ["Si", 0.3268, 0.7263, 0.8272], ["O", 0.8125, 0.5935, 0.845], ["O", 0.4707, 0.4755, 0.6302], ["O", 0.2453, 0.71, 0.7968], ["Si", 0.6519, 0.7849, 0.9009], ["O", 0.3884, 0.3935, 0.745], ["O", 0.3351, 0.6587, 0.628], ["Si", 0.226, 0.9316, 0.8408], ["O", 0.0717, 0.3189, 0.8677], ["O", 0.4326, 0.1038, 0.6757], ["O", 0.8537, 0.1904, 0.6299], ["Si", 0.1294, 0.1223, 0.7053], ["O", 0.8061, 0.8507, 0.9179], ["Mg", 0.8137, 0.5238, 0.9345], ["O", 0.3022, 0.6728, 0.9646], ["O", 0.4925, 0.3613, 0.8591], ["Si", 0.9596, 0.9679, 0.9317], ["O", 0.8293, 0.6604, 0.9634], ["Si", 0.7447, 0.2448, 0.7412], ["Si", 0.81, 0.9227, 0.6974], ["Si", 0.1212, 0.7518, 0.7876], ["O", 0.1704, 0.8304, 0.9675], ["O", 0.6285, 0.298, 0.6314], ["O", 0.8347, 0.0481, 0.6756], ["O", 0.7566, 0.2746, 0.7759], ["Si", 0.1716, 0.6956, 0.9516], ["O", 0.8294, 0.678, 0.6295], ["Si", 0.8531, 0.5491, 0.8743], ["O", 0.1303, 0.8836, 0.8702], ["O", 0.6106, 0.6226, 0.8904], ["O", 0.6548, 0.4887, 0.7659], ["O", 0.3777, 0.3891, 0.6808], ["Si", 0.8515, 0.1984, 0.6648], ["O", 0.4115, 0.8425, 0.7216], ["Si", 0.5652, 0.1541, 0.6533], ["O", 0.8594, 0.192, 0.9651], ["Si", 0.9953, 0.254, 0.9422], ["O", 0.6107, 0.0842, 0.7323], ["O", 0.6686, 0.903, 0.8764], ["O", 0.3276, 0.1837, 0.6306], ["O", 0.4731, 0.3555, 0.9166], ["O", 0.3142, 0.1077, 0.8386], ["O", 0.1319, 0.263, 0.7184], ["Mg", 0.4949, 0.6602, 0.6468], ["O", 0.4901, 0.4844, 0.9653], ["Mg", 0.7867, 0.5018, 0.8077], ["O", 0.3551, 0.1933, 0.9646], ["O", 0.2622, 0.5762, 0.8445], ["Mg", 0.056, 0.8408, 0.7195], ["O", 0.9748, 0.9825, 0.9665], ["O", 0.6718, 0.8732, 0.9673], ["O", 0.9669, 0.4883, 0.8704], ["Si", 0.5841, 0.9157, 0.9441], ["O", 0.9807, 0.3612, 0.919], ["Si", 0.6596, 0.0463, 0.8872], ["O", 0.6048, 0.527, 0.7112], ["O", 0.5159, 0.7889, 0.676], ["Mg", 0.4154, 0.0753, 0.7197], ["Si", 0.4865, 0.4533, 0.8882], ["O", 0.6918, 0.8826, 0.722], ["O", 0.0849, 0.9355, 0.9215], ["Si", 0.5794, 0.9302, 0.8011], ["Si", 0.5736, 0.916, 0.7361], ["O", 0.6849, 0.8197, 0.6283], ["O", 0.5198, 0.0188, 0.6305], ["O", 0.9963, 0.1299, 0.9222], ["O", 0.6918, 0.3015, 0.8272], ["O", 0.3766, 0.5852, 0.7129], ["Si", 0.2966, 0.3006, 0.651], ["O", 0.0202, 0.5454, 0.9634], ["O", 0.9725, 0.9633, 0.6302], ["O", 0.7382, 0.0656, 0.8116], ["O", 0.0948, 0.4937, 0.7283], ["O", 0.486, 0.215, 0.7503], ["Si", 0.4834, 0.3451, 0.7653], ["Si", 0.1282, 0.7047, 0.6557], ["O", 0.1668, 0.1495, 0.6704], ["O", 0.7598, 0.3895, 0.726], ["O", 0.0789, 0.7968, 0.6767], ["O", 0.6806, 0.0494, 0.9227], ["Si", 0.2328, 0.4241, 0.8571], ["Si", 0.9519, 0.3414, 0.8837], ["O", 0.9264, 0.673, 0.9006], ["O", 0.0273, 0.5626, 0.6341], ["O", 0.4493, 0.3255, 0.8]]}, "structure_after_r2scan": {"lattice_angstrom": [[9.228, 5.328, 0.0], [-9.228, 5.328, 0.0], [0.0, 0.0, 46.062]], "sites_fractional": [["Si", 0.0071, 0.51, 0.5979], ["Si", 0.1739, 0.8322, 0.5942], ["Si", 0.9969, 0.9927, 0.5944], ["Si", 0.1728, 0.3347, 0.5961], ["Si", 0.3316, 0.6634, 0.5939], ["Si", 0.333, 0.1684, 0.5947], ["Si", 0.5003, 0.4989, 0.595], ["Si", 0.6696, 0.8318, 0.5922], ["Si", 0.5057, 0.0008, 0.5951], ["Si", 0.6598, 0.3251, 0.5966], ["Si", 0.8326, 0.6627, 0.5934], ["Si", 0.8394, 0.1702, 0.5951], ["C", 0.1675, 0.6667, 0.5803], ["C", 0.3375, 0.0028, 0.5821], ["C", 0.1639, 0.1632, 0.582], ["C", 0.334, 0.4978, 0.5805], ["C", 0.502, 0.8332, 0.5813], ["C", 0.4998, 0.3319, 0.5814], ["C", 0.6678, 0.6645, 0.5797], ["C", 0.8357, 0.0017, 0.5809], ["C", 0.6711, 0.1669, 0.5814], ["C", 0.832, 0.4942, 0.5836], ["C", 0.0038, 0.8304, 0.581], ["C", 0.0064, 0.3397, 0.5837], ["Si", 0.166, 0.6659, 0.54], ["Si", 0.3342, 0.0008, 0.5405], ["Si", 0.1659, 0.1661, 0.5406], ["Si", 0.333, 0.4992, 0.5403], ["Si", 0.5003, 0.8334, 0.5403], ["Si", 0.5, 0.3331, 0.5405], ["Si", 0.6662, 0.6656, 0.5397], ["Si", 0.8338, 0.0006, 0.54], ["Si", 0.6675, 0.1669, 0.5405], ["Si", 0.8329, 0.4981, 0.5412], ["Si", 0.001, 0.8328, 0.5402], ["Si", 0.0019, 0.3357, 0.5413], ["C", 0.1667, 0.5, 0.5267], ["C", 0.3333, 0.8333, 0.5267], ["C", 0.1667, 1.0, 0.5267], ["C", 0.3333, 0.3333, 0.5267], ["C", 0.5, 0.6667, 0.5267], ["C", 0.5, 0.1667, 0.5267], ["C", 0.6667, 0.5, 0.5267], ["C", 0.8333, 0.8333, 0.5267], ["C", 0.6667, 1.0, 0.5267], ["C", 0.8333, 0.3333, 0.5267], ["C", 0.0, 0.6667, 0.5267], ["C", 0.0, 0.1667, 0.5267], ["Si", 0.1667, 0.5, 0.4856], ["Si", 0.3333, 0.8333, 0.4856], ["Si", 0.1667, 1.0, 0.4856], ["Si", 0.3333, 0.3333, 0.4856], ["Si", 0.5, 0.6667, 0.4856], ["Si", 0.5, 0.1667, 0.4856], ["Si", 0.6667, 0.5, 0.4856], ["Si", 0.8333, 0.8333, 0.4856], ["Si", 0.6667, 1.0, 0.4856], ["Si", 0.8333, 0.3333, 0.4856], ["Si", 0.0, 0.6667, 0.4856], ["Si", 0.0, 0.1667, 0.4856], ["C", 0.1667, 0.6667, 0.4719], ["C", 0.3333, 0.0, 0.4719], ["C", 0.1667, 0.1667, 0.4719], ["C", 0.3333, 0.5, 0.4719], ["C", 0.5, 0.8333, 0.4719], ["C", 0.5, 0.3333, 0.4719], ["C", 0.6667, 0.6667, 0.4719], ["C", 0.8333, 0.0, 0.4719], ["C", 0.6667, 0.1667, 0.4719], ["C", 0.8333, 0.5, 0.4719], ["C", 0.0, 0.8333, 0.4719], ["C", 0.0, 0.3333, 0.4719], ["Si", 0.1667, 0.6667, 0.4309], ["Si", 0.3333, 0.0, 0.4309], ["Si", 0.1667, 0.1667, 0.4309], ["Si", 0.3333, 0.5, 0.4309], ["Si", 0.5, 0.8333, 0.4309], ["Si", 0.5, 0.3333, 0.4309], ["Si", 0.6667, 0.6667, 0.4309], ["Si", 0.8333, 0.0, 0.4309], ["Si", 0.6667, 0.1667, 0.4309], ["Si", 0.8333, 0.5, 0.4309], ["Si", 0.0, 0.8333, 0.4309], ["Si", 0.0, 0.3333, 0.4309], ["C", 1.0, 0.5, 0.4174], ["C", 0.1667, 0.8333, 0.4174], ["C", 0.0, 0.0, 0.4174], ["C", 0.1667, 0.3333, 0.4174], ["C", 0.3333, 0.6667, 0.4174], ["C", 0.3333, 0.1667, 0.4174], ["C", 0.5, 0.5, 0.4174], ["C", 0.6667, 0.8333, 0.4174], ["C", 0.5, 1.0, 0.4174], ["C", 0.6667, 0.3333, 0.4174], ["C", 0.8333, 0.6667, 0.4174], ["C", 0.8333, 0.1667, 0.4174], ["Si", 1.0, 0.5, 0.3763], ["Si", 0.1667, 0.8333, 0.3763], ["Si", 0.0, 0.0, 0.3763], ["Si", 0.1667, 0.3333, 0.3763], ["Si", 0.3333, 0.6667, 0.3763], ["Si", 0.3333, 0.1667, 0.3763], ["Si", 0.5, 0.5, 0.3763], ["Si", 0.6667, 0.8333, 0.3763], ["Si", 0.5, 1.0, 0.3763], ["Si", 0.6667, 0.3333, 0.3763], ["Si", 0.8333, 0.6667, 0.3763], ["Si", 0.8333, 0.1667, 0.3763], ["C", 0.1667, 0.6667, 0.3626], ["C", 0.3333, 0.0, 0.3626], ["C", 0.1667, 0.1667, 0.3626], ["C", 0.3333, 0.5, 0.3626], ["C", 0.5, 0.8333, 0.3626], ["C", 0.5, 0.3333, 0.3626], ["C", 0.6667, 0.6667, 0.3626], ["C", 0.8333, 0.0, 0.3626], ["C", 0.6667, 0.1667, 0.3626], ["C", 0.8333, 0.5, 0.3626], ["C", 0.0, 0.8333, 0.3626], ["C", 0.0, 0.3333, 0.3626], ["H", 0.1667, 0.6667, 0.3394], ["H", 0.3333, 0.0, 0.3394], ["H", 0.1667, 0.1667, 0.3394], ["H", 0.3333, 0.5, 0.3394], ["H", 0.5, 0.8333, 0.3394], ["H", 0.5, 0.3333, 0.3394], ["H", 0.6667, 0.6667, 0.3394], ["H", 0.8333, 0.0, 0.3394], ["H", 0.6667, 0.1667, 0.3394], ["H", 0.8333, 0.5, 0.3394], ["H", 0.0, 0.8333, 0.3394], ["H", 0.0, 0.3333, 0.3394], ["Si", 0.0003, 0.5067, 0.0001], ["Si", 0.1641, 0.835, 0.0024], ["Si", 0.994, 0.995, 0.001], ["Si", 0.1609, 0.3322, 0.9987], ["Si", 0.3272, 0.6665, 0.0006], ["Si", 0.3328, 0.1687, 0.0003], ["Si", 0.498, 0.5016, 0.0005], ["Si", 0.6662, 0.8387, 0.0016], ["Si", 0.4957, 0.9937, 0.999], ["Si", 0.6619, 0.335, 0.9992], ["Si", 0.831, 0.6663, 0.9976], ["Si", 0.8363, 0.1707, 0.0001], ["C", 0.1643, 0.6678, 0.0154], ["C", 0.3339, 0.0025, 0.0132], ["C", 0.1638, 0.1662, 0.0125], ["C", 0.3292, 0.4993, 0.0124], ["C", 0.4954, 0.8307, 0.0144], ["C", 0.4986, 0.3349, 0.0145], ["C", 0.6656, 0.6691, 0.0127], ["C", 0.8333, 0.0039, 0.0148], ["C", 0.6638, 0.1662, 0.0112], ["C", 0.8301, 0.4986, 0.0126], ["C", 0.9962, 0.8313, 0.0142], ["C", 1.0, 0.3386, 0.0135], ["Si", 0.166, 0.6663, 0.0554], ["Si", 0.334, 0.0007, 0.0546], ["Si", 0.1661, 0.1666, 0.0542], ["Si", 0.3323, 0.4997, 0.0542], ["Si", 0.4987, 0.8325, 0.0549], ["Si", 0.5001, 0.3336, 0.0549], ["Si", 0.6668, 0.667, 0.0542], ["Si", 0.8336, 0.0009, 0.0551], ["Si", 0.666, 0.1666, 0.0539], ["Si", 0.8327, 0.4995, 0.0541], ["Si", 0.9986, 0.8323, 0.0548], ["Si", 0.0002, 0.3346, 0.0545], ["C", 0.1667, 0.5, 0.0682], ["C", 0.3333, 0.8333, 0.0682], ["C", 0.1667, 1.0, 0.0682], ["C", 0.3333, 0.3333, 0.0682], ["C", 0.5, 0.6667, 0.0682], ["C", 0.5, 0.1667, 0.0682], ["C", 0.6667, 0.5, 0.0682], ["C", 0.8333, 0.8333, 0.0682], ["C", 0.6667, 1.0, 0.0682], ["C", 0.8333, 0.3333, 0.0682], ["C", 0.0, 0.6667, 0.0682], ["C", 0.0, 0.1667, 0.0682], ["Si", 0.1667, 0.5, 0.1093], ["Si", 0.3333, 0.8333, 0.1093], ["Si", 0.1667, 1.0, 0.1093], ["Si", 0.3333, 0.3333, 0.1093], ["Si", 0.5, 0.6667, 0.1093], ["Si", 0.5, 0.1667, 0.1093], ["Si", 0.6667, 0.5, 0.1093], ["Si", 0.8333, 0.8333, 0.1093], ["Si", 0.6667, 1.0, 0.1093], ["Si", 0.8333, 0.3333, 0.1093], ["Si", 0.0, 0.6667, 0.1093], ["Si", 0.0, 0.1667, 0.1093], ["C", 0.1667, 0.6667, 0.123], ["C", 0.3333, 0.0, 0.123], ["C", 0.1667, 0.1667, 0.123], ["C", 0.3333, 0.5, 0.123], ["C", 0.5, 0.8333, 0.123], ["C", 0.5, 0.3333, 0.123], ["C", 0.6667, 0.6667, 0.123], ["C", 0.8333, 0.0, 0.123], ["C", 0.6667, 0.1667, 0.123], ["C", 0.8333, 0.5, 0.123], ["C", 0.0, 0.8333, 0.123], ["C", 0.0, 0.3333, 0.123], ["Si", 0.1667, 0.6667, 0.164], ["Si", 0.3333, 0.0, 0.164], ["Si", 0.1667, 0.1667, 0.164], ["Si", 0.3333, 0.5, 0.164], ["Si", 0.5, 0.8333, 0.164], ["Si", 0.5, 0.3333, 0.164], ["Si", 0.6667, 0.6667, 0.164], ["Si", 0.8333, 0.0, 0.164], ["Si", 0.6667, 0.1667, 0.164], ["Si", 0.8333, 0.5, 0.164], ["Si", 0.0, 0.8333, 0.164], ["Si", 0.0, 0.3333, 0.164], ["C", 1.0, 0.5, 0.1775], ["C", 0.1667, 0.8333, 0.1775], ["C", 0.0, 0.0, 0.1775], ["C", 0.1667, 0.3333, 0.1775], ["C", 0.3333, 0.6667, 0.1775], ["C", 0.3333, 0.1667, 0.1775], ["C", 0.5, 0.5, 0.1775], ["C", 0.6667, 0.8333, 0.1775], ["C", 0.5, 1.0, 0.1775], ["C", 0.6667, 0.3333, 0.1775], ["C", 0.8333, 0.6667, 0.1775], ["C", 0.8333, 0.1667, 0.1775], ["Si", 1.0, 0.5, 0.2186], ["Si", 0.1667, 0.8333, 0.2186], ["Si", 0.0, 0.0, 0.2186], ["Si", 0.1667, 0.3333, 0.2186], ["Si", 0.3333, 0.6667, 0.2186], ["Si", 0.3333, 0.1667, 0.2186], ["Si", 0.5, 0.5, 0.2186], ["Si", 0.6667, 0.8333, 0.2186], ["Si", 0.5, 1.0, 0.2186], ["Si", 0.6667, 0.3333, 0.2186], ["Si", 0.8333, 0.6667, 0.2186], ["Si", 0.8333, 0.1667, 0.2186], ["C", 0.1667, 0.6667, 0.2323], ["C", 0.3333, 0.0, 0.2323], ["C", 0.1667, 0.1667, 0.2323], ["C", 0.3333, 0.5, 0.2323], ["C", 0.5, 0.8333, 0.2323], ["C", 0.5, 0.3333, 0.2323], ["C", 0.6667, 0.6667, 0.2323], ["C", 0.8333, 0.0, 0.2323], ["C", 0.6667, 0.1667, 0.2323], ["C", 0.8333, 0.5, 0.2323], ["C", 0.0, 0.8333, 0.2323], ["C", 0.0, 0.3333, 0.2323], ["H", 0.1667, 0.6667, 0.2556], ["H", 0.3333, 0.0, 0.2556], ["H", 0.1667, 0.1667, 0.2556], ["H", 0.3333, 0.5, 0.2556], ["H", 0.5, 0.8333, 0.2556], ["H", 0.5, 0.3333, 0.2556], ["H", 0.6667, 0.6667, 0.2556], ["H", 0.8333, 0.0, 0.2556], ["H", 0.6667, 0.1667, 0.2556], ["H", 0.8333, 0.5, 0.2556], ["H", 0.0, 0.8333, 0.2556], ["H", 0.0, 0.3333, 0.2556], ["Si", 0.8241, 0.8114, 0.642], ["O", 0.879, 0.6292, 0.7285], ["O", 0.3123, 0.8177, 0.8465], ["O", 0.9905, 0.3108, 0.6807], ["Si", 0.3711, 0.698, 0.6964], ["O", 0.7953, 0.1919, 0.8767], ["O", 0.2501, 0.2915, 0.8343], ["O", 0.1396, 0.3245, 0.963], ["O", 0.5214, 0.7665, 0.9226], ["O", 0.3321, 0.4351, 0.884], ["O", 0.5243, 0.0498, 0.8772], ["Mg", 0.2283, 0.9823, 0.6612], ["O", 0.5112, 0.0192, 0.8006], ["O", 0.1792, 0.7328, 0.9179], ["Si", 0.092, 0.8066, 0.9019], ["O", 0.7295, 0.416, 0.8955], ["Mg", 0.007, 0.5648, 0.7468], ["O", 0.1893, 0.3257, 0.6321], ["Si", 0.0272, 0.3156, 0.7157], ["O", 0.4905, 0.9657, 0.9636], ["O", 0.1961, 0.8309, 0.63], ["O", 0.4999, 0.7675, 0.8221], ["O", 0.9717, 0.5852, 0.7887], ["Mg", 0.6188, 0.2512, 0.8676], ["O", 0.5809, 0.8535, 0.7701], ["Si", 0.4854, 0.3373, 0.951], ["O", 0.2208, 0.6492, 0.679], ["O", 0.9592, 0.9522, 0.7136], ["O", 0.1388, 0.8567, 0.8121], ["O", 0.6411, 0.3459, 0.9622], ["Si", 0.4305, 0.4445, 0.7115], ["O", 0.7042, 0.1855, 0.6734], ["Si", 0.6762, 0.1607, 0.8055], ["O", 0.7878, 0.7775, 0.6758], ["Si", 0.3793, 0.2568, 0.8317], ["Si", 0.7217, 0.494, 0.7308], ["O", 0.2167, 0.0278, 0.7159], ["O", 0.873, 0.1984, 0.7308], ["O", 0.1409, 0.7822, 0.7542], ["Si", 0.3264, 0.7015, 0.8265], ["O", 0.8101, 0.5791, 0.8452], ["O", 0.494, 0.4996, 0.6296], ["O", 0.2515, 0.6967, 0.7959], ["Si", 0.6498, 0.7745, 0.9012], ["O", 0.3897, 0.3738, 0.7441], ["O", 0.3251, 0.6601, 0.6282], ["Si", 0.2371, 0.9151, 0.8413], ["O", 0.0649, 0.3004, 0.8672], ["O", 0.4326, 0.0948, 0.676], ["O", 0.8557, 0.1787, 0.6302], ["Si", 0.119, 0.0954, 0.7066], ["O", 0.8037, 0.8396, 0.9182], ["Mg", 0.8165, 0.5149, 0.9353], ["O", 0.3021, 0.6681, 0.9648], ["O", 0.4943, 0.349, 0.8592], ["Si", 0.9574, 0.9586, 0.9318], ["O", 0.8296, 0.6549, 0.9633], ["Si", 0.7379, 0.2159, 0.7409], ["Si", 0.803, 0.903, 0.6978], ["Si", 0.1253, 0.738, 0.788], ["O", 0.1697, 0.8246, 0.9674], ["O", 0.626, 0.2911, 0.6316], ["O", 0.8283, 0.032, 0.677], ["O", 0.7519, 0.2466, 0.7755], ["Si", 0.1712, 0.6896, 0.9518], ["O", 0.8295, 0.6743, 0.6288], ["Si", 0.8546, 0.5391, 0.8745], ["O", 0.1416, 0.8785, 0.8706], ["O", 0.6062, 0.6121, 0.8902], ["O", 0.6547, 0.4649, 0.7647], ["O", 0.3691, 0.3551, 0.6806], ["Si", 0.8491, 0.1828, 0.665], ["O", 0.4005, 0.8067, 0.7246], ["Si", 0.5652, 0.1478, 0.6533], ["O", 0.8584, 0.1875, 0.9649], ["Si", 0.9948, 0.2464, 0.9423], ["O", 0.6017, 0.0562, 0.7319], ["O", 0.6692, 0.8929, 0.8766], ["O", 0.3202, 0.1719, 0.6312], ["O", 0.4745, 0.3476, 0.9166], ["O", 0.3334, 0.0912, 0.838], ["O", 0.1265, 0.238, 0.7194], ["Mg", 0.491, 0.665, 0.6457], ["O", 0.4893, 0.4792, 0.9651], ["Mg", 0.7881, 0.4868, 0.8082], ["O", 0.3543, 0.189, 0.9646], ["O", 0.2582, 0.5437, 0.8407], ["Mg", 0.0516, 0.8142, 0.7189], ["O", 0.9739, 0.9754, 0.9665], ["O", 0.6708, 0.8684, 0.9672], ["O", 0.9682, 0.478, 0.87], ["Si", 0.5813, 0.9083, 0.9441], ["O", 0.983, 0.3538, 0.9187], ["Si", 0.6574, 0.0347, 0.887], ["O", 0.6041, 0.5004, 0.7095], ["O", 0.5088, 0.7849, 0.6767], ["Mg", 0.4132, 0.0609, 0.7199], ["Si", 0.4851, 0.4417, 0.8878], ["O", 0.6838, 0.8552, 0.7225], ["O", 0.0826, 0.9271, 0.921], ["Si", 0.5813, 0.9106, 0.8024], ["Si", 0.5662, 0.8888, 0.737], ["O", 0.6843, 0.8196, 0.6281], ["O", 0.5178, 0.0126, 0.6305], ["O", 0.9929, 0.1204, 0.9224], ["O", 0.6914, 0.2849, 0.8268], ["O", 0.3775, 0.5603, 0.7102], ["Si", 0.2706, 0.2661, 0.653], ["O", 0.0191, 0.5398, 0.9633], ["O", 0.9682, 0.9573, 0.6299], ["O", 0.7381, 0.0476, 0.8131], ["O", 0.0914, 0.4677, 0.73], ["O", 0.4749, 0.1868, 0.7526], ["Si", 0.4819, 0.3256, 0.7655], ["Si", 0.1335, 0.6896, 0.6548], ["O", 0.1467, 0.1191, 0.6711], ["O", 0.7443, 0.3536, 0.7247], ["O", 0.0849, 0.7806, 0.6768], ["O", 0.6773, 0.0406, 0.9224], ["Si", 0.2265, 0.3965, 0.8561], ["Si", 0.9512, 0.3307, 0.8836], ["O", 0.9292, 0.6656, 0.9001], ["O", 0.025, 0.5505, 0.6335], ["O", 0.4508, 0.3172, 0.8004]]}, "definitions": "The barrier for holes is the channel's valence edge less the insulator's, and that for electrons is the insulator's conduction edge less the channel's. By our own rule, the glass's valence edge passes over one filled level for every 20 anions, which in oxides usually puts it 0.2 to 0.7 eV under the highest, and with nitrogen can put it further. Its conduction edge passes over up to as many empty levels that are spread over fewer than ten atoms.", "run_times": ["r²SCAN and HSE06 on the channel's crystal (8 atoms): 8 s on 16 vCPUs (Intel Xeon).", "melt, quench and vibrations of the glass with PET-MAD, 6 runs (112 atoms): 4,597 to 8,632 s each on 4 vCPUs (AMD EPYC).", "r²SCAN relaxation of the glass in the DFT code, 6 runs (112 atoms): 106 to 1,488 s each on 16 vCPUs (AMD EPYC, Intel Xeon).", "levels of the glass in the DFT code, once with HSE06 and twice with dielectric-dependent PBE0, 6 runs (112 atoms): 199 to 477 s each on 16 vCPUs (AMD EPYC, Intel Xeon).", "melt and quench of the insulator on the channel with PET-MAD, 10 runs (292 atoms): 1,307 to 2,851 s each on 16 vCPUs (AMD EPYC).", "r²SCAN relaxation of the stack in the DFT code, 10 runs (388 atoms): 196 to 830 s each on 16 vCPUs (AMD EPYC, Intel Xeon)."]}